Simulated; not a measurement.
{"formula": "Mg5Pt6Ge", "space_group": "Cmmm", "property": "optical response and colour of a metal", "method": {"name": "r²SCAN", "program": "dft", "known_error": "In our tests on 21 metals, its reflectance near 633 nm missed the measured one by 4 percentage points in the median, but by 19 to 28 in copper, TiN and AuAl₂, and in an earlier test by 38 in VN."}, "notes": ["The spectrum is that of independent particles, without local fields or spin–orbit coupling. The free electrons' damping isn't calculated, but taken as 0.1 eV. The transitions between bands are smeared by 0.1 eV, and their lifetimes, which would smooth peaks and dips, are left out.", "A reflectance is a flat surface's at normal incidence, and the colour is that of its mirror reflection in daylight. They and ε are means over polarisations. The film is free-standing and has that mean ε, and the sunlight is AM1.5G. The sphere is far smaller than the wavelength, and a value for a range is a mean over photon energy.", "The lowest plasmon is taken as the first energy at which ε₁ rises through zero with an ε₂ under 2, or under 5 if that zero is sharp. The strongest peak of energy loss can lie far higher. Over 8 eV ε₁ often grazes zero, so the plasmon can be many eV wide, and another zero could have counted. Its energy hasn't been tested against measurement."], "values": {"unscreened_plasma_energy_of_free_electrons_eV": 6.1, "least_unscreened_plasma_energy_over_polarisations_eV": 5.12, "polarisation_of_plasmon_and_onset": "along c", "lowest_plasmon_eV": 17.69, "interband_onset_eV": null, "reflectance_percent": {"450 nm": 55, "550 nm": 53, "633 nm": 60, "650 nm": 61}, "permittivity_at_633_nm": {"ε1": -6.1, "ε2": 15}, "interband_ε2": {"0.5 eV": 40, "0.75 eV": 36, "1 eV": 30, "1.25 eV": 24, "1.5 eV": 19, "2 eV": 15, "3 eV": 12, "5 eV": 5.6}, "plasmonic_quality_−ε1/ε2_at_633_nm": 0.39, "colour_CIELAB": {"L*": 79, "a*": 4, "b*": 0, "C*": 4}, "sunlight_absorbed_by_an_opaque_piece_percent": 35, "daylight_through_a_10_nm_film_percent": 29, "width_of_hyperbolic_range_eV": 0.0, "absorption_of_a_small_sphere_in_water_um2_per_um3": {"400 to 700 nm": 18, "700 to 1350 nm": 5.0}, "mean_interband_ε2_from_800_to_2500_nm": 30}, "structure": {"cell": {"a": 4.135, "b": 12.404, "c": 7.183}, "sites": [["Mg", "2a", 0, 0, 0], ["Mg", "4i", 0, 0.3331, 0], ["Mg", "4j", 0, 0.3322, 0.5], ["Pt", "4l", 0, 0.5, 0.2615], ["Pt", "8n", 0, 0.1649, 0.2559], ["Ge", "2d", 0, 0, 0.5]], "relaxed_in": "r²SCAN", "starting_structure": "a calculated one from the Alexandria database"}, "ground_state": {"method": "r²SCAN", "program": "dft", "energy_above_hull_meV_per_atom": 24, "magnetic_order": "none"}, "notes_on_the_results": {"notes": ["The free electrons' plasma energy is 6.10 eV (5.6 along a, 5.1 along b and 7.4 along c). The plasmon is given for light polarised along c, where the crystal conducts best. That polarisation's ε₁ first rises through zero at 7.94 eV, but with an ε₂ of 3.4 that is too damped to count as a plasmon. With such a loss a zero counts only if its width is under a fifth of its energy, and this one's width is 4.45 eV. The lowest zero that is sharp, or has little loss, is the plasmon at 17.69 eV.", "For light polarised along c, the ε₂ of the transitions between bands is already over 1 at 0.3 eV, the lowest energy that is looked at, so no onset is given. A clear window, in which it stays under 1 just above the plasmon, is looked for only where the plasmon lies under 5 eV.", "At 633 nm, by axis, ε is −3.3 + 16i along a, −4.9 + 19i along b and −10 + 11i along c. Depending on the polarisation, it reflects 55% along a, 58% along b and 67% along c, a contrast of 12 points.", "The absorption of a small sphere of it in water has no strong, clear peak between 0.5 and 5 eV, but rises to 80 μm² per μm³ by 5 eV. The sphere's plasmon needs ε₁ near −3.5 and a small ε₂.", "From 2.29 eV to 2.52 eV, ε₁ is negative for one polarisation and positive for another, and that is the widest of several such stretches. But to count as hyperbolic it has to be larger in size than ε₂ in both, and no such range is 0.05 eV wide. Within that stretch it comes nearest at 2.44 eV, where ε is 0.95 + 16i along a, −0.97 + 15i along b and −6.9 + 13i along c."]}, "run_times": {"this_property": ["r²SCAN single point with independent-particle optics (12 atoms, 324 k-points, 174 bands, k·p interpolation between the k-points): 3.9 min on 4 vCPUs (AMD EPYC)."]}}